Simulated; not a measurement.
{"series": "Loss of hmds from MCp2(hmds) as a radical, in the gas", "what_changes": "the central atom, M", "about": "These values are gathered from the members' own records, and the series may have further members that aren't given here. A pair of members is compared in the methods that have both. The methods disagree on it if two put it in opposite orders, each by more than any stated margin, and it's otherwise too close to tell if one is within that margin. Signs are counted likewise. A percentage is null where the mean size is within the margin. Agreement between methods doesn't show that they're right.", "quantities": [{"quantity": "the reaction's enthalpy at 298 K, in kJ/mol", "methods_and_checks": ["Single points, in Gaussian bases, on PBE0-D3(BJ) structures, with shared vibrational and spin–orbit terms. CCSD(T) is in a triple-zeta basis, with MP2's correction to quadruple zeta. A member may never have been made. The check that follows covers only the members that are marked as within it. On 30 measured transition metals' bond enthalpies (nearly all to F, Cl or methyl, and none of them to Zr or Hf), ωB97M-V is off by a mean of 18 kJ/mol (4.8%), and passes the marks that were set beforehand."], "members": [{"member": "ScCp2(hmds)", "ωB97M-V": 413.1, "PBE0-D3(BJ)": 400.7, "r²SCAN-D4": 394.7, "ωB97M(2)": 430.9}, {"member": "YCp2(hmds)", "ωB97M-V": 480.7, "PBE0-D3(BJ)": 456.8, "r²SCAN-D4": 446.7, "ωB97M(2)": 472.5}, {"member": "LaCp2(hmds)", "ωB97M-V": 481.1, "PBE0-D3(BJ)": 450.4, "r²SCAN-D4": 440.0, "ωB97M(2)": 473.6}], "agreement": {"margin": 4.0, "all methods": {"on_each_member's_sign": {"agree": 3, "disagree": 0}, "on_each_pair's_order": {"agree": 2, "disagree": 0, "too_close_to_tell": 1}}, "PBE0-D3(BJ) against ωB97M-V": {"on_each_member's_sign": {"agree": 3, "disagree": 0}, "on_each_pair's_order": {"agree": 2, "disagree": 0, "too_close_to_tell": 1}, "mean_difference": -22.3, "mean_absolute_difference_as_percent_of_the_mean_size": 4.9, "mean_absolute_difference_in_changes_between_members_as_percent_of_their_mean_size": 26.9}, "r²SCAN-D4 against ωB97M-V": {"on_each_member's_sign": {"agree": 3, "disagree": 0}, "on_each_pair's_order": {"agree": 2, "disagree": 0, "too_close_to_tell": 1}, "mean_difference": -31.2, "mean_absolute_difference_as_percent_of_the_mean_size": 6.8, "mean_absolute_difference_in_changes_between_members_as_percent_of_their_mean_size": 33.4}, "ωB97M(2) against ωB97M-V": {"on_each_member's_sign": {"agree": 3, "disagree": 0}, "on_each_pair's_order": {"agree": 2, "disagree": 0, "too_close_to_tell": 1}, "mean_difference": 0.7, "mean_absolute_difference_as_percent_of_the_mean_size": 2.4, "mean_absolute_difference_in_changes_between_members_as_percent_of_their_mean_size": 38.2}}}, {"quantity": "the length of the bond that breaks, in Å", "methods_and_checks": ["Relaxed in PBE0-D3(BJ), in the DFT code. On 33 measured gas-phase bond lengths, PBE0-D3(BJ) is off by a mean of 0.009 Å (0.5%), and passes the marks that were set beforehand."], "members": [{"member": "ScCp2(hmds)", "PBE0-D3(BJ)": 2.062}, {"member": "YCp2(hmds)", "PBE0-D3(BJ)": 2.213}, {"member": "LaCp2(hmds)", "PBE0-D3(BJ)": 2.336}]}]}